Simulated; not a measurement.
{"formula": "CaIrGe2", "space_group": "Immm", "property": "relaxed structure and formation energy", "method": {"name": "r²SCAN", "program": "dft", "known_error": "On alloys and other crystals with few anions or none in our tests, it missed measured formation enthalpies by 0.05 eV per atom and volumes by 1.5% on average. Its competing phases and elements may have used any of our builds. Put on one zero, their energies agreed within 0.13 meV per atom in nine of ten, but about one magnetic run in fifty ended in another state."}, "notes": ["A learned potential took the relaxation's first steps, and DFT finished it. No distortion of lower symmetry was looked for, except any that an order of spins or orbitals brings, so the crystal may be unstable against one.", "The values with spin–orbit coupling rest on a further run, with no atom moved. All the others leave it out.", "The hull is built from a list of measured and predicted phases of these elements, in the same method. Most of those were relaxed by a learned potential and then loosely by DFT, which in a few left the potential's cell as it was.", "In our tests the cohesive energies of 22 transition metals missed by 0.4 eV per atom on average, and a compound carries its elements' errors in proportion.", "The states at the Fermi level are averaged over about 0.1 eV.", "A label such as Ca1 counts that element's sites, in the structure's order.", "The formation energy is relative to fcc Ca, fcc Ir and diamond Ge."], "caution": "Some of these results are doubtful; see the notes after them.", "values": {"formation_energy_eV_per_atom": -0.647, "energy_above_hull_meV_per_atom": 23, "cohesive_energy_eV_per_atom": 4.89, "band_gap_eV": 0.0, "states_at_fermi_level_per_eV_per_atom": 0.51, "unenhanced_sommerfeld_coefficient_mJ_per_K2_per_mol_of_atoms": 1.21, "density_g_per_cm3": 8.1, "volume_Å3_per_atom": 19.36, "magnetic_order": "none", "formation_energy_with_spin_orbit_eV_per_atom": -0.64, "band_gap_with_spin_orbit_eV": 0.0, "states_at_fermi_level_with_spin_orbit_per_eV_per_atom": 0.52, "dimensions_of_bonding": 3, "is_polar": false, "nearest_neighbours_Å": {"Ir–Ge": 2.46, "Ca–Ge": 2.98, "Ca–Ir": 3.22}, "neighbours": {"Ca1": "4 Ir at 3.22 Å and 10 Ge (2 at 3.30, 4 at 3.33 and 4 at 3.41 Å)", "Ca2": "9 Ge at 2.98 to 3.40 Å and 6 Ir (2 at 3.22 and 4 at 3.25 Å)", "Ir": "5 Ge at 2.46 to 2.60 Å and 5 Ca (3 at 3.22 and 2 at 3.25 Å)", "Ge1": "2 Ir at 2.46 Å, 1 Ge at 2.59 Å and 5 Ca (1 at 3.40 and 4 at 3.41 Å) [4 more Ge at 3.18 Å]", "Ge2": "2 Ir at 2.47 Å, 1 Ge at 2.53 Å and 6 Ca (2 at 2.98 and 4 at 3.33 Å)", "Ge3": "3 Ir (2 at 2.49 and 1 at 2.60 Å), 1 Ge at 2.69 Å and 4 Ca (2 at 2.99, 1 at 3.09 and 1 at 3.30 Å) [4 more Ge at 3.18 to 3.24 Å]"}, "shortest_distances_of_other_pairs_Å": {"Ca–Ca": 3.93, "Ir–Ir": 3.93}, "lowest_mixture_of_other_formulas": [{"formula": "CaIr2Ge2", "space_group": "I4/mmm", "share_of_atoms": 0.625, "formation_energy_eV_per_atom": -0.736, "structure_is_from": "the Materials Project"}, {"formula": "CaGe2", "space_group": "R-3m", "share_of_atoms": 0.375, "formation_energy_eV_per_atom": -0.56, "structure_is_from": "the Materials Project"}], "energy_above_that_mixture_meV_per_atom": 23}, "structure": {"cell": {"a": 4.381, "b": 8.864, "c": 15.951}, "sites": [["Ca", "4g", 0, 0.2444, 0], ["Ca", "4i", 0, 0, 0.2056], ["Ir", "8l", 0, 0.2499, 0.3524], ["Ge", "4i", 0, 0, 0.4189], ["Ge", "4j", 0.5, 0, 0.0793], ["Ge", "8l", 0, 0.3483, 0.1988]], "relaxed_in": "r²SCAN", "before_relaxation": {"source": "a calculated one from the Open Quantum Materials Database", "space_group": "Immm", "cell": {"a": 4.407, "b": 8.952, "c": 16.027}, "sites": [["Ca", "4g", 0, 0.2437, 0], ["Ca", "4i", 0, 0, 0.2054], ["Ir", "8l", 0, 0.2508, 0.3524], ["Ge", "4i", 0, 0, 0.4183], ["Ge", "4j", 0.5, 0, 0.0793], ["Ge", "8l", 0, 0.3489, 0.1984]]}}, "notes_on_the_results": {"notes": ["Learned potentials relaxed some other structures of this formula and put them higher, and DFT didn't calculate them, so one may still be lower. The nearest is in space group Cmcm, and is estimated to lie about 20 meV per atom higher.", "The relaxed crystal is itself among the listed phases, one from OQMD.", "No lower state came from starting with parallel or opposed spins."]}, "run_times": {"relaxation_and_ground_state": ["The learned potential PET-MAD, first guess at the structure, which DFT may not use (16 atoms): 14 s on 4 vCPUs (AMD EPYC).", "r²SCAN single point, 11 runs: from 17 s (16 atoms, 120 k-points, light settings) to 1.8 min (32 atoms, 64 k-points, spin-polarised, light settings) on 4 vCPUs, summing to 8.4 min.", "r²SCAN relaxation, 2 runs (16 atoms): 80 s (288 k-points, 5 steps) and 85 s (135 k-points, 6 steps) on 4 vCPUs (Intel Xeon).", "r²SCAN single point with band energies (16 atoms, 135 k-points, bands at 176 k-points): 87 s on 4 vCPUs (Intel Xeon 6975P-C).", "r²SCAN single point with density of states (16 atoms, 80 k-points, 640-point k-mesh for the density of states): 47 s on 4 vCPUs (AMD EPYC 9R45).", "r²SCAN+SOC single point with density of states (16 atoms, 80 k-points, 640-point k-mesh for the density of states): 43 s on 16 vCPUs (Intel Xeon 6975P-C).", "Together these used 66 vCPU-minutes."]}}